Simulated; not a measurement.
{"formula": "Cs2GeP4O13", "space_group": "P-1", "property": "electronic permittivity and Born charges", "method": {"name": "HSE06 perturbation theory, with the ions held, on the structure from r²SCAN", "program": "dft", "known_error": "In our tests of HSE06 on 19 crystals without moments, the electronic permittivity was typically 2% from the measured one, and at worst 35% too low."}, "notes": ["The indices and the reflectance, at normal incidence, hold well below the gap and above the vibrations, and the polarisability is by Clausius and Mossotti's relation. A single permittivity is a mean over directions, and the single index and the reflectance follow from the mean electronic permittivity. The principal indices are listed lowest first, and the birefringence is their spread.", "Tensors have x along a and y in the plane of a and b, and a Born tensor is that of the atom at its site's listed position, with a row for each direction of the field. An element's sites are numbered in the structure's order.", "The structure's stability wasn't tested in HSE06.", "The remaining notes are on the crystal's structure and ground state.", "The gap in r²SCAN is typically 20 to 30% too narrow, by our tests."], "structure": {"cell": {"a": 4.984, "b": 7.875, "c": 16.021, "alpha": 84.84, "beta": 84.57, "gamma": 80.96}, "sites": [["Cs", "2i", 0.1699, 0.2461, 0.4877], ["Cs", "2i", 0.2268, 0.2026, 0.9699], ["Ge", "2i", 0.0528, 0.431, 0.2415], ["P", "2i", 0.1644, 0.9136, 0.6955], ["P", "2i", 0.1854, 0.811, 0.2142], ["P", "2i", 0.3866, 0.7246, 0.847], ["P", "2i", 0.4884, 0.5823, 0.3349], ["O", "2i", 0.0118, 0.1037, 0.7111], ["O", "2i", 0.0524, 0.2051, 0.29], ["O", "2i", 0.0568, 0.6574, 0.1936], ["O", "2i", 0.2034, 0.4841, 0.6714], ["O", "2i", 0.2248, 0.5831, 0.8271], ["O", "2i", 0.2383, 0.9324, 0.1419], ["O", "2i", 0.2941, 0.8029, 0.9272], ["O", "2i", 0.3101, 0.9221, 0.6114], ["O", "2i", 0.3082, 0.3495, 0.1558], ["O", "2i", 0.3326, 0.4426, 0.3099], ["O", "2i", 0.3586, 0.8715, 0.7695], ["O", "2i", 0.3886, 0.6485, 0.4173], ["O", "2i", 0.4525, 0.7368, 0.2599]], "relaxed_in": "r²SCAN", "starting_structure": "a calculated one from the Materials Project"}, "values": {"electronic_permittivity": 2.44, "refractive_index": 1.56, "principal_refractive_indices": [1.552, 1.563, 1.576], "birefringence": 0.024, "reflectance_below_the_gap": 0.048, "electronic_polarisability_Å3_per_formula_unit": 23.9, "electronic_permittivity_tensor": [[2.46, -0.02, -0.01], [-0.02, 2.44, 0.03], [-0.01, 0.03, 2.43]], "born_charges_e": [{"site": "Cs1", "mean": 1.37, "tensor": [[1.36, -0.02, 0], [-0.02, 1.16, -0.02], [-0.03, 0, 1.59]]}, {"site": "Cs2", "mean": 1.39, "tensor": [[1.39, -0.02, 0.01], [-0.02, 1.13, -0.02], [0.01, 0.05, 1.63]]}, {"site": "Ge", "mean": 4.15, "tensor": [[4.81, 0.14, -0.55], [0.39, 4.41, 0.33], [0.09, 0.03, 3.24]]}, {"site": "P1", "mean": 3.54, "tensor": [[3.18, -0.24, 0.05], [0, 4.09, -0.28], [-0.05, 0.21, 3.35]]}, {"site": "P2", "mean": 3.44, "tensor": [[3.24, 0, -0.04], [-0.46, 4.03, 0.48], [0.2, -0.35, 3.04]]}, {"site": "P3", "mean": 3.51, "tensor": [[3.76, -0.05, 0.51], [-0.16, 3.34, 0.15], [-0.11, 0.37, 3.44]]}, {"site": "P4", "mean": 3.43, "tensor": [[3.74, -0.1, 0.54], [-0.21, 3.29, -0.11], [-0.16, 0.25, 3.28]]}, {"site": "O1", "mean": -1.75, "tensor": [[-1.22, 0.71, 0.57], [0.9, -2.66, -0.94], [0.42, -0.53, -1.38]]}, {"site": "O2", "mean": -1.63, "tensor": [[-1.63, -0.56, 0.19], [-0.81, -2.13, 0.38], [0.12, 0.25, -1.12]]}, {"site": "O3", "mean": -1.69, "tensor": [[-1.43, -0.53, -0.07], [-0.61, -2.54, 0.06], [-0.14, 0.21, -1.09]]}, {"site": "O4", "mean": -1.72, "tensor": [[-2.54, 0.58, 0.41], [0.55, -1.34, -0.28], [0.41, -0.28, -1.27]]}, {"site": "O5", "mean": -1.67, "tensor": [[-2.1, -0.71, -0.48], [-0.63, -1.64, -0.32], [-0.46, -0.31, -1.28]]}, {"site": "O6", "mean": -1.34, "tensor": [[-1.13, -0.1, 0.19], [-0.02, -1.34, 0.21], [0.17, 0.32, -1.54]]}, {"site": "O7", "mean": -1.51, "tensor": [[-1.36, 0.06, 0.03], [0.1, -1.28, -0.44], [0.15, -0.52, -1.91]]}, {"site": "O8", "mean": -1.41, "tensor": [[-1.19, 0.06, 0.29], [0.05, -1.23, 0.07], [0.32, 0.03, -1.79]]}, {"site": "O9", "mean": -1.72, "tensor": [[-2.5, 0.59, 0.39], [0.61, -1.35, -0.37], [0.4, -0.33, -1.3]]}, {"site": "O10", "mean": -1.69, "tensor": [[-2.1, -0.66, -0.52], [-0.56, -1.61, -0.29], [-0.44, -0.28, -1.37]]}, {"site": "O11", "mean": -1.64, "tensor": [[-1.36, 0.31, -0.8], [0.28, -1.48, 0.84], [-0.55, 0.6, -2.08]]}, {"site": "O12", "mean": -1.43, "tensor": [[-1.32, 0.03, -0.01], [0.06, -1.15, -0.29], [0.16, -0.4, -1.81]]}, {"site": "O13", "mean": -1.65, "tensor": [[-1.59, 0.5, -0.7], [0.56, -1.71, 0.85], [-0.51, 0.7, -1.63]]}]}, "ground_state": {"method": "r²SCAN", "program": "dft", "energy_above_hull_meV_per_atom": 0, "magnetic_order": "none"}, "run_times": {"this_property": ["HSE06 single point (40 atoms, 6 k-points): 29 s on 16 vCPUs (Intel Xeon).", "HSE06 DFPT permittivity and Born charges with their ground state (40 atoms, 6 k-points, further k-points of its own for the field's response): 3.0 min on 32 vCPUs (Intel Xeon).", "Together these used 1.7 vCPU-hours."]}}